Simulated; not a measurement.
{"formula": "MgNb3Ru4", "space_group": "I4/mmm", "property": "Bader charges", "method": {"name": "r²SCAN, with Bader's analysis of the density", "program": "our DFT code", "known_error": "In our tests on over 100 crystals, our DFT code's and VASP's mean charges of an element differed by 0.01 e in the median, and by about 0.3 e at most, in perchlorates, where our DFT code's match a calculation with all the electrons."}, "notes": ["Sites are numbered by element in the order of the structure's list, and are given only where an element's atoms differ by 0.05 e or more.", "A Bader charge is not an oxidation state: in a salt it's usually smaller, and in an alloy it also counts how the atoms share the space.", "Our own script averages the atoms' charges, and gives any maximum of the density on a bond between two like atoms of a non-metal or metalloid to those atoms.", "Electrons between the atoms, as in an electride, count as an atom's unless the density has a maximum there."], "values": {"mean_charges_e": {"Mg": 1.59, "Nb": 1.17, "Ru": -1.28}, "charges_of_unlike_sites_e": {"Nb1": 1.13, "Nb2": 1.19}, "mean_basin_volumes_Å3": {"Mg": 4.9, "Nb": 13.2, "Ru": 19.7}}, "structure": {"cell": {"a": 4.431, "c": 12.551}, "sites": [["Mg", "2a", 0, 0, 0], ["Nb", "2b", 0, 0, 0.5], ["Nb", "4e", 0, 0, 0.2468], ["Ru", "8g", 0, 0.5, 0.1251]], "relaxed_in": "r²SCAN", "starting_structure": "a calculated one from the Alexandria database"}, "ground_state": {"method": "r²SCAN", "program": "our DFT code", "energy_above_hull_meV_per_atom": 0, "magnetic_order": "none"}, "run_times": {"this_property": ["Our DFT code, r²SCAN single point with Bader charges (8 atoms, 800 k-points): 22 s on 4 vCPUs (AMD EPYC)."]}}